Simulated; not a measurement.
{"formula": "CaNiGe", "space_group": "C2/m", "property": "plasma frequency and Fermi velocity", "method": {"name": "r²SCAN", "program": "The DFT code and BoltzTraP2 26.3.1", "known_error": "In our tests on 28 metals, its plasma frequencies missed the measured ones by 13% in the median and were mostly too high, most of all in the magnets Fe and FeSn, at 1.7 and 2.6 times the measured."}, "notes": ["BoltzTraP2 interpolated the bands from 516 irreducible k-points. The sums over the Fermi surface are at 300 K, without spin–orbit coupling. The plasma frequency is Drude's, unscreened. All electrons are taken to have one mean free path λ, which isn't calculated. Correlations that make electrons heavier are left out."], "structure": {"cell": {"a": 11.152, "b": 4.106, "c": 5.364, "beta": 103.74}, "sites": [["Ca", "4i", 0.1097, 0, 0.3089], ["Ni", "4i", 0.2025, 0, 0.8717], ["Ge", "4i", 0.3868, 0, 0.1987]], "relaxed_in": "r²SCAN", "starting_structure": "a calculated one from the Alexandria database"}, "values": {"plasma_frequency_eV": 3.41, "rms_fermi_velocity_1e5_m_per_s": 4.21, "resistivity_times_mean_free_path_1e-16_ohm_m2": 19.8, "lowest_plasma_frequency_eV": 2.7, "highest_plasma_frequency_eV": 4.08, "resistivity_times_mean_free_path_along_best_axis_1e-16_ohm_m2": 14.3, "resistivity_times_mean_free_path_along_worst_axis_1e-16_ohm_m2": 29.0}, "ground_state": {"method": "r²SCAN", "program": "dft", "energy_above_hull_meV_per_atom": 21, "magnetic_order": "none"}, "notes_on_the_results": {"notes": ["The plasma frequency is 4.08 eV along b, 3.30 at 14° from a and 2.70 at 14° from the normal to the ab plane, with a root mean square of 3.41. On their own k-mesh, these sums have 0.50 states per eV and atom at the Fermi level.", "The resistivity times λ is 14.3 × 10⁻¹⁶ Ω m² along b, 21.3 at 10° from a and 29.0 at 10° from the normal to the ab plane, with a harmonic mean of 19.8.", "The remaining notes are on the crystal's structure and ground state.", "The crystal lies 21 meV per atom above another structure of this formula, one from Alexandria in space group P2_1/c."]}, "run_times": {"this_property": ["r²SCAN single point with band energies (6 atoms, 360 k-points, bands at 199 k-points): 42 s on 4 vCPUs (Intel Xeon).", "r²SCAN single point with band energies, 2 runs (6 atoms, 360 k-points): 12 s (bands at 516 k-points) and 18 s (bands at 320 k-points) on 16 vCPUs (Intel Xeon).", "BoltzTraP2, band interpolation and Boltzmann transport, 2 runs (6 atoms, 3 bands): 4 s (199 irreducible k-points) and 5 s (516 irreducible k-points) on 4 vCPUs (AMD EPYC).", "Together these used 11 vCPU-minutes."]}}